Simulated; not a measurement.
{"formula": "Mg6IrZn12", "space_group": "R-3", "property": "Mössbauer parameters", "of": {"nucleus": "193Ir"}, "method": {"name": "r²SCAN", "program": "dft", "known_error": "These runs use's own PAW data, which differ from the ground state's."}, "notes": ["Spin–orbit coupling is left out, which can move the gradients at and beside Ir. In our tests it moved some heavy elements' by next to nothing, and Bi's in Bi₂Se₃ by over half."], "values": {"sites": {"Ir": {"isomer_shift_mm_per_s": -0.11, "quadrupole_splitting_mm_per_s": -1.39, "Vzz_1e21_V_per_m2": -9.03, "asymmetry": 0, "Vzz_axis": "along c"}}}, "structure": {"cell": {"a": 9.908, "c": 10.979}, "sites": [["Mg", "18f", 0.0279, 0.4293, 0.7138], ["Ir", "3a", 0, 0, 0], ["Zn", "18f", 0.0495, 0.1776, 0.8114], ["Zn", "18f", 0.0531, 0.8692, 0.4037]], "relaxed_in": "r²SCAN", "starting_structure": "a calculated one from the Alexandria database"}, "ground_state": {"method": "r²SCAN", "program": "dft", "energy_above_hull_meV_per_atom": 91, "magnetic_order": "none"}, "notes_on_the_results": {"notes": ["The parameters are for atoms at rest. Velocities are for the γ ray of 73 keV. The splitting has the sign of eQVzz, for the ground level's tabulated quadrupole moment Q of +751 mb (Stone, IAEA, INDC(NDS)-0833, 2021).", "At Ir, a coarser mesh of k-points changes the quadrupole splitting by 0.08 mm/s.", "By Löwdin's projections in the DFT code, Ir's d orbitals hold 8.71 electrons, and dxy + dx²−y² − (dxz + dyz)/2 − dz² is +0.08, with z along the axis of Vzz. These counts move charge from anions to cations, so they compare only between sites with like neighbours, and to about 0.03 electron. A positive imbalance makes Vzz more positive, but uneven p orbitals, which aren't counted, often outweigh it.", "The isomer shift is against Ir metal, from the density at the nucleus by a straight line that is fitted to the measured shifts of 7 sites. So few sites make the known error itself unsure, and five of them are complex ions, which we calculated in salts of our own choice."]}, "run_times": {"this_property": ["r²SCAN single point with electric field gradients (19 atoms, 648 k-points): 1.9 min on 4 vCPUs (Intel Xeon).", "r²SCAN single point with electric field gradients on a coarser k-mesh as a check (19 atoms, 275 k-points): 2.4 min on 4 vCPUs (Intel Xeon).", "r²SCAN single point (19 atoms, 275 k-points): 11 s on 16 vCPUs (AMD EPYC).", "Together these used 20 vCPU-minutes."]}}